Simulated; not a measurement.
{"step": "Hf(N(CH3)2)2* → Hf(N(CH3)2)* + N(CH3)2*", "face": "HfN(100)", "about": "Part of a network of reactions for the thermal atomic layer deposition of HfN on itself. The slab was cut from the crystal at rev-vdW-DF2's lattice (a = 4.529 Å), and is 6.9 Å thick, with its lowest 50% of atoms held and Hf and N outermost. In rev-vdW-DF2 it had the lowest surface energy of 6 endings with the film's own formula, of 6 low-index faces that aren't polar, each in its smallest cell. In rev-vdW-DF2's tests of this slab with Cl, CO and an adatom, a finer k-mesh than the energies' moved an energy of adsorption by up to 0.02 eV (1.1%), a wider cell (where the site was the same) by 0.01 eV (0.6%), and more held layers by 0.07 eV (3.0%), where the percentages are of those energies' mean size. Its low work function can bring the program's warning of density in the vacuum, but 7.5 Å more vacuum moved the energies of NH₃, NH₂ and Br by at most 0.001 eV (0.1% of their binding). Vibrations are taken on a rigid slab, so by the reduced mass the stretch of a bond to one of its N, other than H's, can be a quarter or more too low.", "method": "Plane-wave PAW DFT in our DFT code. rev-vdW-DF2 made the structures and vibrations, from starts that learned potentials proposed, and r²SCAN+rVV10, optB88-vdW and RPBE are single points on those structures. optB88-vdW is close kin to rev-vdW-DF2, so their agreement shows little, and RPBE has no dispersion, so it binds large fragments too weakly. A star marks what is adsorbed. Each fragment is alone in its cell on a clean face, where a film that grows is crowded and rough. Energies are electronic, with no zero-point energy unless they say so. The slab is Hf40N40, with its lowest 40 atoms held, in a cell of 1.03 nm² by 25 Å, with a dipole correction. Its k-mesh is 2×2 shifted for structures and 3×3 for energies, which are extrapolated from a Gaussian smearing of 0.2 eV. Each energy had a search for lower electronic states. rev-vdW-DF2's also tested for a magnet, and the other methods have spin only where it found one. Wavenumbers are with the slab held still, so by the reduced mass the stretch of a bond to one of its atoms is too low, by up to about half where that atom is much the lighter. Reactants and products are each at their lowest found, and apart, from runs that aren't among those timed here. Atoms count as bonded within 1.22 times the sum of their covalent radii plus 0.1 Å, and hollows of different stacking aren't told apart.", "search": "The learned potential PET-MAD began 18 scans and 40 guesses with the bonds half made, and refined the lowest, which it also tried at 24 other places. Another learned potential climbed from 32 copies of the lowest tops. DFT tried 2 of the lowest paths, and a lower one may exist. Moves between sites and conformers are taken to be faster than the step. One calculator jumped between all these structures, which is the likely cause of any warning on its trajectory's energy.", "known_errors": ["Against 15 barriers of small molecules on Ru, Rh, Ir and NiAl, derived from measurements (three are those of functionals that match molecular beams, one of them RPBE), the mean absolute error was 0.41 eV (46% of the mean size) in rev-vdW-DF2, 0.50 (55%) in r²SCAN+rVV10, 0.35 (39%) in optB88-vdW and 0.16 (18%) in RPBE. On average rev-vdW-DF2 put the 7 from the gas 0.56 eV (77%) too low, the 5 splittings on the surface 0.29 eV (31%) too low and the 3 recombinations 0.28 eV (22%) too high. In rev-vdW-DF2, 29 differences between them of over 0.2 eV (0.87 on average) were 58% off, and 86% had the right sign. So rev-vdW-DF2 missed our pass mark (0.2 eV and 25%, with differences under 50% off and 85% right in sign). RPBE met it. Trends between faces are barely tested. No measured case had a halogen, a precursor or a large ligand, or was on Mo or a silicide.", "In all 26 whole reactions that were checked against tabulated enthalpies (of metal halides, carbonyls and RuO₄), all four methods put the way from the gaseous precursor to the film too far uphill, by a mean 1.6 to 1.9 eV a molecule (47% to 57% of the mean size). Their spread doesn't show this error, and how it's shared among the steps is unknown.", "A random 162 steps were searched again on PET-MAD alone, about three times as hard and from another seed. In rev-vdW-DF2 its top was over 0.1 eV lower (about 14% of a typical barrier) in 24, and that much higher in 11. Only 10 of the lower ones were converged saddles that lead to the products, and those were at most 0.5 eV lower.", "As a test of the program alone, VASP made r²SCAN+rVV10 single points on the same structures for 1099 steps of smaller fragments without spin. Its barriers differed from our DFT code's by a mean 0.004 eV (0.6% of their mean size), and by at most 0.03."], "outcome": "The top is a saddle that was converged on DFT's forces, with a negative curvature along its mode. DFT relaxations from its two sides gave the structures before and after it. Those could stop at 0.05 eV/Å, so either may be a shelf and no true minimum.", "top_above_the_reactants_eV": {"rev-vdW-DF2": 1.51, "r²SCAN+rVV10": 1.59, "optB88-vdW": 1.49, "RPBE": 1.49, "range": "0.10 eV, 7% of their mean size (0.10 eV without RPBE)"}, "reaction_energy_eV": {"rev-vdW-DF2": 1.29, "r²SCAN+rVV10": 1.23, "optB88-vdW": 1.25, "RPBE": 0.97, "range": "0.32 eV, 27% of their mean size (0.06 eV without RPBE)", "signs": "agree"}, "rates": {"about": "By transition-state theory, at kT/h over the highest in free energy of the top and the two sides, with no tunnelling, diffusion or count of equivalent paths. Where two fragments meet, a constant is per site, and is to be multiplied by both coverages. The adsorbate's atoms vibrate harmonically on a rigid slab, with imaginary modes and those under 50 cm⁻¹ raised to that, which understates the entropy of what is loosely bound.", "°C": [200, 300, 400], "forward": {"rev-vdW-DF2_zero_point_change_to_the_top_eV": -0.04, "rev-vdW-DF2_prefactor_over_the_top_at_300_°C_per_s": "5.0e+12", "log10_rate_constant_per_s": {"rev-vdW-DF2": [-2.9, -0.2, 1.8], "r²SCAN+rVV10": [-3.8, -0.9, 1.1], "optB88-vdW": [-2.7, 0.0, 1.9], "RPBE": [-2.8, -0.1, 1.9], "range": [1.1, 0.9, 0.8], "range_without_RPBE": [1.1, 0.9, 0.8]}}, "backward": {"rev-vdW-DF2_zero_point_change_to_the_top_eV": 0.0, "rev-vdW-DF2_prefactor_over_the_top_at_300_°C_per_s": "1.4e+11", "log10_rate_constant_per_s": {"rev-vdW-DF2": [8.9, 9.2, 9.5], "r²SCAN+rVV10": [7.3, 7.9, 8.4], "optB88-vdW": [8.6, 9.0, 9.3], "RPBE": [5.5, 6.5, 7.2], "range": [3.4, 2.7, 2.3], "range_without_RPBE": [1.6, 1.3, 1.1]}}}, "in_rev-vdW-DF2": {"apart": {"Hf(N(CH3)2)2*": "Hf to 4 Hf and 1 N; N to 1 Hf (×2)", "Hf(N(CH3)2)*": "Hf to 4 Hf and 1 N; N to 1 Hf", "N(CH3)2*": "N to 1 Hf"}, "along_the_path": {"before": {"eV_against_the_top_on_the_structures_mesh": -1.48, "parting_Hf1–N6_Å": 2.22, "bonded": "Hf to 4 Hf and 1 N; N to 1 Hf (×2)"}, "top": {"eV_against_the_top_on_the_structures_mesh": 0.0, "parting_Hf1–N6_Å": 3.35, "bonded": "Hf to 4 Hf and 1 N; N to 2 Hf; N to 1 Hf"}, "after": {"eV_against_the_top_on_the_structures_mesh": -0.09, "parting_Hf1–N6_Å": 3.91, "bonded": "Hf to 4 Hf and 1 N; N to 2 Hf; N to 1 Hf"}}, "at_the_top": {"bonds_to_the_slab_Å": {"Hf1–N(s)": [2.1], "Hf1–Hf(s)": [3.05, 3.06, 3.09, 3.15], "N6–Hf(s)": [2.33, 2.75], "N15–Hf(s)": [2.33]}, "own_bonds_Å": {"C2–N6": 1.46, "N6–C7": 1.45, "Hf1–N15": 2.18, "C11–N15": 1.47, "N15–C16": 1.47}, "bader_charge_e": -0.64, "bader_charges_e": {"Hf1": 0.83, "C2": 0.32, "N6": -1.16, "C7": 0.32, "C11": 0.29, "N15": -1.22, "C16": 0.29}, "work_function_eV": {"clean": 2.87, "with_it": 2.65}, "d_band_centre_of_the_bonded_atoms_when_clean_eV": 1.44, "largest_move_of_a_slab_atom_Å": 0.2, "wavenumbers_cm-1": "88i 64 73 89 103 124 131 146 151 172 230 236 238 246 262 265 273 309 372 476 478 876 899 1013 1021 1057 1064 1098 1098 1107 1115 1172 1196 1360 1362 1374 1384 1386 1407 1418 1421 1424 1434 1436 1447 2564 2813 2817 2821 2841 2857 2884 2888 2941 2959 2977 2988", "structure_Å": "Hf1 0.00 0.00 2.06; C2 3.64 -1.70 2.86; H3 4.48 -1.35 2.23; H4 4.03 -2.49 3.53; H5 3.33 -0.85 3.50; N6 2.54 -2.18 2.02; C7 1.54 -2.74 2.91; H8 0.72 -3.20 2.35; H9 1.97 -3.49 3.61; H10 1.06 -1.96 3.59; C11 -2.96 0.26 2.93; H12 -2.95 -0.77 2.54; H13 -3.96 0.71 2.71; H14 -2.86 0.23 4.04; N15 -1.89 1.05 2.31; C16 -1.84 2.38 2.95; H17 -1.76 2.29 4.05; H18 -2.77 2.95 2.74; H19 -0.98 2.95 2.57; Hf(s) 1.14 2.08 -0.01; Hf(s) 2.13 -1.01 0.05; Hf(s) -1.95 1.09 -0.02; Hf(s) -0.96 -2.00 -0.05; N(s) 0.08 0.05 -0.04; Hf(s) 3.11 -3.92 -0.03"}}, "run_times": ["a search for a fragment's poses with the learned potential PET-MAD (99 atoms): 941 s on 16 vCPUs (AMD EPYC).", "a search for a step's saddles with the learned potential PET-MAD (99 atoms): 1,615 s on 16 vCPUs (AMD EPYC).", "rev-vdW-DF2 search for a saddle and its ends in our DFT code, with the learned potential PET-MAD choosing the steps (99 atoms): 3,222 s on 16 vCPUs (AMD EPYC).", "rev-vdW-DF2 relaxation of a slab in our DFT code (80 atoms): 41 s on 16 vCPUs (AMD EPYC).", "rev-vdW-DF2 single point on a slab in our DFT code, with a search for lower electronic states, 3 runs (80 to 99 atoms): 50 to 858 s each on 16 vCPUs (AMD EPYC, Intel Xeon).", "r²SCAN+rVV10 single point on a slab in our DFT code, with a search for lower electronic states, 2 runs (80 to 99 atoms): 185 to 222 s each on 16 vCPUs (AMD EPYC).", "optB88-vdW single point on a slab in our DFT code, with a search for lower electronic states, 2 runs (80 to 99 atoms): 68 to 94 s each on 16 vCPUs (AMD EPYC, Intel Xeon).", "RPBE single point on a slab in our DFT code, with a search for lower electronic states, 2 runs (80 to 99 atoms): 60 to 95 s each on 16 vCPUs (AMD EPYC, Intel Xeon).", "searches for saddles and their ends with a learned potential, and not DFT (99 atoms): 33 s on one shared H100.", "rev-vdW-DF2 force constants of an adsorbate by finite differences in our DFT code, 4 runs (99 atoms): 954 to 1,817 s each on 16 vCPUs (Intel Xeon)."]}